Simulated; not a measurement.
{"formula": "Cs3Na2SnP3", "space_group": "Cmce", "property": "orbital make-up of the electronic states", "method": {"name": "r²SCAN+rVV10, with Löwdin's projections of the states", "program": "our DFT code", "known_error": "In our tests on 61 crystals, our DFT code and VASP agreed within 0.05 eV on a centre and 1 point on a share nine times in ten, but another choice of orbitals often changes a share by 10 to 60% of itself, and typically moves a centre by 0.1 eV, or by 0.3 for an early metal's d and 0.7 for a metal's p."}, "notes": ["Our DFT code projects the states on free atoms' orbitals, made orthogonal by Löwdin's method, and our own script averages over energy, so counts and shares are approximate.", "A shell's centre is the mean energy of the middle 80% of its filled states, over all its element's atoms, and its marks are the means around their 10% and 90% points. Its count includes its share of the bonds, so a formally empty shell has one too.", "Energies are from the valence-band top, and states are counted down to −17 eV. A shell may have gaps between its marks, so its centre is a mean and needn't be a level. Weight in a distant band can pull a mark far out, and the centre too.", "The shares of the highest filled and the lowest empty state are means over any states that are degenerate with them. Those within 0.3 eV can differ, since a flatter band nearby can outweigh that state.", "The empty d shell of Cs isn't projected on, so the other atoms' shares take in part of that weight.", "These states are calculated without spin–orbit coupling, which would split Cs 5p and Sn 5p.", "The remaining notes are on the crystal's structure and ground state.", "The gap in r²SCAN+rVV10 is typically 20 to 30% too narrow, by our tests."], "caution": "Some of these results are doubtful; see the notes after them.", "structure": {"cell": {"a": 20.296, "b": 6.809, "c": 16.146}, "sites": [["Cs", "8f", 0, 0.2245, 0.1823], ["Cs", "16g", 0.1674, 0.2228, 0.8239], ["Na", "8d", 0.0805, 0, 0], ["Na", "8d", 0.2451, 0, 0], ["Sn", "8d", 0.4121, 0, 0], ["P", "8f", 0, 0.2015, 0.4164], ["P", "16g", 0.1577, 0.2192, 0.5924]], "relaxed_in": "r²SCAN+rVV10", "starting_structure": "a calculated one from the Materials Project"}, "values": {"filled_shells": {"Cs 5p": {"electrons_per_atom": 5.9, "centre_eV": -9.4, "lower_mark_eV": -10.0, "upper_mark_eV": -8.8}, "Sn 5s": {"electrons_per_atom": 1.3, "centre_eV": -7.53, "lower_mark_eV": -11.1, "upper_mark_eV": -5.1}, "Sn 5p": {"electrons_per_atom": 2.3, "centre_eV": null, "lower_mark_eV": null, "upper_mark_eV": -1.7}, "P 3p": {"electrons_per_atom": 4.4, "centre_eV": -1.1, "lower_mark_eV": -3.5, "upper_mark_eV": -0.2}}, "shares_within_0.3_eV_of_the_valence_band_top_percent": {"P 3p": 92, "the rest": 8}, "shares_within_0.3_eV_of_the_conduction_band_bottom_percent": {"P 3p": 34, "Sn 5s": 22, "Sn 5p": 3, "the rest": 41}, "shares_of_the_highest_filled_state_percent": {"P 3p": 94, "the rest": 6}, "shares_of_the_lowest_empty_state_percent": {"P 3p": 28, "Sn 5s": 20, "Sn 5p": 2, "the rest": 51}}, "ground_state": {"method": "r²SCAN+rVV10", "program": "our DFT code", "energy_above_hull_meV_per_atom": 0, "magnetic_order": "none"}, "notes_on_the_results": {"notes": ["Part of Sn 5p lies far down, among the s bands, which pull its lower mark down to −9.6 eV, and can pull its centre too, which comes out at −4.09 eV, so neither is given as a value.", "The highest energy at which Cs 5p holds most of the states is −8.76 eV, with no empty range between that and the next filled states.", "The rest of the states lies in shells that aren't named, such as most elements' outer s, or in no orbital, as between the atoms. At the conduction-band bottom it is so large that the named shells are a poor description. Most metals' empty p shells aren't projected on, so their neighbours' counts and shares take in part of that weight."]}, "run_times": {"this_property": ["Our DFT code, r²SCAN+rVV10 single point with density of states (36 atoms, 48 k-points, 324-point k-mesh for the density of states): 3.1 min on 16 vCPUs (AMD EPYC)."]}}